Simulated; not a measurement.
{"formula": "CaBi2O4", "space_group": "C2/c", "property": "point defect", "of": {"defect": "La on Ca's site", "site": ["Ca", "8f", 0.0469, 0.1007, 0.4188]}, "method": {"name": "HSE06 supercell at one k-point, with the atoms held where r²SCAN left them after a search in PBEsol, and corrected for its size", "program": "VASP 6.6.1, with our DFT code for the band gap and the permittivities, and pydefect 0.10.1 for the correction", "known_error": "Twenty donors' levels were 0.13 eV from measured ones on average, but the eight deeper than 0.1 eV were 0.3 off and the worst 1.2."}, "notes": ["Charges from +1 to −1 were calculated, in a supercell of 56 atoms whose images lie 10.2 Å apart. There, at one mean-value k-point, away from Γ, VASP relaxed eleven defect structures with PBEsol, and then, with r²SCAN, the best at each charge that the defect held. A relaxation stops, often at its first step in the second functional, once it is predicted to gain under 4 meV more in the first or 8 meV in the second, and that gain is counted. One that runs out of steps may have up to 50 meV left. The size correction (after Kumagai and Oba) uses a static permittivity of 8 to 23 by axis. Of two sites it is on the one that is lowest at a charge of +1, by 0.13 eV in PBEsol. Its other charges were started only there, and on another site its levels may differ.", "Where La has a partly filled d or f shell, its levels are less sure, since its structures and spins are r²SCAN's, and a hybrid too can misplace such a shell.", "This La has its usual valence at a charge of +1, so at −1 the last electrons may be trapped on the host's atoms beside it. Only the nearest neighbours are listed, so longer bonds may be left out.", "In such a compound of Bi, HSE06's gap may be too wide as well as too narrow, and the levels' depths err with it.", "The remaining notes are on the crystal's structure and ground state.", "With spin–orbit coupling a gap in r²SCAN is usually too narrow, so it needn't be nearer the real one than the gap without."], "caution": "Some of these results are doubtful; see the notes after them.", "values": {"host_band_gap_eV": 3.67, "stable_charges": null, "transition_levels": [{"charges": "+1/-1", "above_valence_band_eV": null, "below_conduction_band_eV": null}]}, "structure": {"cell": {"a": 16.814, "b": 11.64, "c": 12.342, "beta": 125.02}, "sites": [["Ca", "8f", 0.0469, 0.1007, 0.4188], ["Ca", "8f", 0.2066, 0.2129, 0.3365], ["Bi", "8f", 0.0624, 0.4065, 0.4395], ["Bi", "8f", 0.0844, 0.26, 0.9888], ["Bi", "8f", 0.1472, 0.0976, 0.7683], ["Bi", "8f", 0.1911, 0.4618, 0.7844], ["O", "8f", 0.004, 0.1069, 0.9242], ["O", "8f", 0.0597, 0.3657, 0.6054], ["O", "8f", 0.0644, 0.2834, 0.1392], ["O", "8f", 0.1019, 0.062, 0.2844], ["O", "8f", 0.1452, 0.2722, 0.4532], ["O", "8f", 0.1873, 0.0826, 0.6356], ["O", "8f", 0.2002, 0.4899, 0.6216], ["O", "8f", 0.2239, 0.1844, 0.1595]], "relaxed_in": "r²SCAN", "starting_structure": "a calculated one from the Materials Project"}, "ground_state": {"method": "r²SCAN", "program": "our DFT code", "energy_above_hull_meV_per_atom": 0, "magnetic_order": "none"}, "notes_on_the_results": {"notes": ["VASP then ran HSE06 on three of the defect's structures and on the perfect cell, with the atoms held. Those are the states that were stable in r²SCAN or might become so, and the hybrid hasn't tested any other charge. The valence-band top is the perfect cell's highest level, moved by r²SCAN's step from its k-point to the true top, and the gap of 3.7 eV is HSE06's by our DFT code. These values leave out spin–orbit coupling, which narrows the ground state's gap by 0.12 eV.", "As the Fermi level rises through the gap, the defect's charge seems to go from +1 to −1. (+1/−1) isn't settled: at a charge of 0, the study in r²SCAN, with self-interaction taken out, traps its electron, and the hybrid binds it less than that study does, and by under 0.6 eV if at all, on a structure from that study. Whatever that state's energy, the charges +1 and −1 cross 3.49 eV above the valence-band top and 0.18 eV below the conduction-band bottom, so the donor level is at least that deep. The charge of −1 may not be stable at all, since the state at a charge of 0 may lie lower.", "Counting from the valence-band top, the study from r²SCAN's energies, in the same gap, has (+1/0) at 3.35 eV; (0/−1) unsettled at 3.41 eV. That study's energy at a charge of 0 isn't plain r²SCAN's, whose self-interaction tends to spread a carrier. The trapped electron's energy is taken from its orbital, as calculated in the same structure without that carrier. Not all of that study's levels are settled.", "At a charge of +1, it has 7 O at 2.39 to 2.59 Å, where Ca had 7 O at 2.35 to 2.65 Å. At a charge of −1, it has 6 O at 2.40 to 2.54 Å, where Ca had 7 O at 2.35 to 2.65 Å (of which 1 O is now 3.85 Å away), and one O atom has moved 1.3 Å away from the defect's site.", "With self-interaction taken out, the study in r²SCAN traps an electron 0.32 eV from the conduction-band bottom, at a charge of 0. Methods can differ by half an eV or more on such a carrier, even on one structure.", "These further numbers aren't settled. A state at a charge of 0 isn't counted, since a carrier is bound less than in r²SCAN with its self-interaction taken out. If it is counted, then by HSE06's own states, at +1, 0 and −1, the metastable (+1/0) lies 0.03 eV below the conduction-band bottom.", "The remaining notes are on the crystal's structure and ground state.", "Learned potentials relaxed some other structures of this formula and put them higher, and DFT didn't calculate them, so one may still be lower.", "The ground state's band edges weren't searched for again with spin–orbit coupling, so its gap with that may be too wide.", "Without spin–orbit coupling, a wide gap in r²SCAN of an oxide of Bi is typically within about 10% of the measured edge of absorption."]}, "run_times": {"this_property": ["Our DFT code, r²SCAN single point (56 atoms, 12 k-points): 10 s on 16 vCPUs (AMD EPYC).", "Our DFT code, HSE06 single point with band energies (56 atoms, 9 k-points, bands at 1 k-point): 4.9 min on 32 vCPUs (AMD EPYC).", "Our DFT code, r²SCAN single point with band energies (56 atoms, 3×3×3 k-mesh, bands at 4 k-points): 23 s on 16 vCPUs (AMD EPYC).", "Our DFT code, r²SCAN DFPT Γ-point phonons, permittivity and Born charges with their ground state (56 atoms, 12 k-points, further k-points of its own for the field's response): 6.2 min on 16 vCPUs (AMD EPYC).", "pydefect, finite-size charge corrections, 15 runs: 2 to 5 s each on 4 vCPUs, summing to 38 s.", "Its runs, timed or not, include those on the perfect crystal, and the semilocal search for the defect's structures."]}}